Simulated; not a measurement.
{"property": "hyperfine couplings of a paramagnetic defect, as ESR and ENDOR would see them", "host": "silicon", "formula": "Si", "defect": "C on a site of Si next to a vacancy of Si", "symbol": "C_Si–v_Si", "charge": 1, "spin_S": "1/2", "method": "Every coupling is calculated by DFT, and not measured, in the plane-wave PAW program VASP 6.6.1 (a patched build), with the tensors as in Szász, Hornos, Marsman and Gali (Phys. Rev. B 88, 075202). Each is under its method's name: the screened hybrid HSE06; DD-PBE0, an unscreened hybrid with a share of 1/ε∞ = 0.089 of exact exchange (with ε∞ from HSE06 in our DFT code); the meta-GGA r²SCAN; or the GGA PBEsol. With less exact exchange a trapped carrier tends to spread further. The cell has 216 sites, on r²SCAN's lattice from our DFT code, with the Γ point alone, a cutoff of 400 eV and the PAW files C and Si_GW. The starting structure and the spin came from an earlier search over sites, shapes and spins, in r²SCAN and HSE06 in our DFT code. HSE06 relaxed it at that spin, aiming at forces under 0.05 eV/Å. Each method was then made self-consistent at that one structure and spin, from HSE06's orbitals. To show the one k-point's error, which is probably smaller in the hybrids, PBEsol was also run on a 2×2×2 Monkhorst–Pack mesh. The contact term includes VASP's perturbative term for the core's polarisation at C, which VASP finds with a GGA's potential in every method. It leaves out the frozen core's polarisation at Si. The calculation is scalar-relativistic, with no spin–orbit coupling, and so has no g shift and no orbital term. It has no vibrations either. Nuclear spins, moments and abundances are from EasySpin's table, after Stone (IAEA INDC(NDS)-0658 and 0650).", "lab_check": "For nuclei other than transition-metal guests' own, the method passed its check against 73 measured couplings of 45 centres: HSE06's median error in a coupling's size was 7%, with 65 within 30%. DD-PBE0's was 7%, r²SCAN's 10% and PBEsol's 19%. HSE06's median error in 16 measured quadrupole couplings' sizes was 8%, and 58 of 71 centres had the point group of their source's model. Signs weren't checked, and many of the measured values were read from abstracts or from others' tables. Another 8 measured centres have no finished calculation.", "known_error": "In tests in HSE06 on a few centres, the largest coupling of the atom with the most spin changed by up to 7% in a cell twice as large (5 centres, in SiC, AlN, Si₃N₄ and HfO₂), by up to 3% with a higher cutoff and finer grids (9 centres), and by under 1% when relaxed further (10). In the first two of those tests, weaker couplings changed by up to 11% and 6%. All of those were at the Γ point. For five more centres in smaller cells of InGaZnO₄, In₂O₃ and ZnO, three of them at a mean-value point, the higher cutoff and finer grids changed none by over 4%. In narrower gaps the spin reaches further, and the errors are larger: for Se⁺ in Si, in PBEsol, 512 sites on a mesh changed the nearest Si's coupling by about 20%, and a weaker one by over a factor of two. Each PAW file was tested on a few small radicals or free ions, against all-electron X2C in PySCF in the same functional, with the coupling's operator by our own code. Each isotope below has VASP's error in a for the worst test with s-like spin, and for the worst with pure p or d spin, whose a comes from polarisation alone, where there was such a test. Those errors are percentages of the all-electron HSE06 value, and a positive one lies on the side away from zero. With p or d spin, much of r²SCAN's and PBEsol's difference from HSE06 in a is this error in the core's treatment, so b and the atoms' spins compare the functionals more fairly. The field gradients weren't tested in that way. Quadrupole couplings of B, Zn, Ga, Ge and In may be somewhat off. Searching 61 defects again, with three times the random moves, found a lower state at 7 of their 183 stable charges (4%).", "definitions": "Couplings are for H = S·A·I, with the state's whole spin S, and include the sign of the isotope's magnetic moment. The isotropic part a is the contact term. The axial part b is half of the dipolar principal value of largest size, so an axial tensor has a + 2b along its axis and a − b across it. At g = 2, 28.0 MHz splits a line by 1 mT. Vzz is the electric field gradient's principal value of largest size, and η is |Vxx − Vyy|/|Vzz|. In the methods other than HSE06, b and Vzz are from the principal values whose axes lie nearest to HSE06's. An atom's spin is the net spin, in electrons, of all the space that is nearer to it than to any other atom, so a vacancy's is shared among its neighbours. The parts by angular momentum are those within its PAW sphere, which misses much of a diffuse orbital and can take in some of a neighbour's. Places are in Å from the defect's middle. They and the axes are in the Cartesian frame of the primitive cell below. A small v is a vacancy.", "notes": ["In PBEsol the largest coupling of the atom with the most spin differs between the one k-point and the mesh by 20% of the larger, so the other methods' values may be rough too."], "structure_in_HSE06": {"in_words": "One C lies 0.57 Å from a 4-fold site of Si, with 3 Si at 1.91 Å. A 4-fold site of Si is empty, 2.93 Å from the C.", "atoms_as_element_x_y_z_spin": ["C 0.85 0.85 -0.85 0.56", "Si 1.75 1.75 0.56 0.00", "Si -0.56 1.75 -1.75 0.00", "Si 1.75 -0.56 -1.75 0.00", "Si 0.38 -2.21 2.21 0.01", "Si -2.21 -2.21 -0.39 0.01", "Si -2.21 0.39 2.21 0.01"]}, "spin_on_all_atoms_by_element": {"HSE06": {"C": 0.56, "Si": 0.44}, "DD-PBE0": {"C": 0.45, "Si": 0.55}, "r²SCAN": {"C": 0.51, "Si": 0.49}, "PBEsol": {"C": 0.31, "Si": 0.69}, "PBEsol on the mesh": {"C": 0.38, "Si": 0.61}}, "isotopes": {"¹³C": {"I": "1/2", "γ/2π_MHz/T": 10.708, "natural_abundance_percent": 1.07, "tests_on_radicals": {"with s-like spin": {"all_electron_a_in_HSE06_MHz": 288, "VASP's_error_percent": {"HSE06": 1, "r²SCAN": 9, "PBEsol": 5}}, "with pure p spin": {"all_electron_a_in_HSE06_MHz": 83.2, "VASP's_error_percent": {"HSE06": 5, "r²SCAN": 40, "PBEsol": 19}}, "VASP's_error_in_b_in_HSE06_percent": 3}}, "²⁹Si": {"I": "1/2", "γ/2π_MHz/T": -8.465, "natural_abundance_percent": 4.6832, "tests_on_radicals": {"with s-like spin": {"all_electron_a_in_HSE06_MHz": -416, "VASP's_error_percent": {"HSE06": 1, "r²SCAN": -5, "PBEsol": 2}}, "with pure p spin": {"all_electron_a_in_HSE06_MHz": -145, "VASP's_error_percent": {"HSE06": 3, "r²SCAN": -15, "PBEsol": 8}}, "VASP's_error_in_b_in_HSE06_percent": -1}}}, "about_the_shells": "No symmetry was imposed on the runs. The approximate point group has those of the crystal's operations that keep the nearby atoms within 0.07 Å (0.2 Å in a flexible network, if its bonds match), and the main spins and their couplings within 15%, in HSE06 or on a mesh if one was run. Spins and tensors are averaged over it, since the supercell and its k-point often have less symmetry than the defect. Where they split like nuclei by more than that, the group found is too low. A shell is the nuclei of one element that lie about as far from the defect's middle and whose principal values match within about 5% of the largest, by symmetry or by chance. Its values are their mean, and its place, neighbours and axis are those of one of them. Only the defect's own atoms, those with the most spin and the most strongly coupled are given, and none that lies nearly as close to the defect's image in the next cell. The values are for one frozen structure, whose spin can be gathered on fewer atoms than ESR finds. A real centre that hops or tunnels between like distortions shows their average, and one on another of the host's sites may differ.", "approximate_point_group": "C3v", "shells": [{"nucleus": "¹³C", "count": 1, "role": "the defect's own and the one with the most spin in HSE06", "place_Å": "0.85 0.85 -0.85", "neighbours": "3 Si at 1.91 Å", "spin_on_each_atom": {"HSE06": 0.564, "DD-PBE0": 0.449, "r²SCAN": 0.51, "PBEsol": 0.309, "PBEsol on the mesh": 0.384}, "spin_in_its_sphere_in_HSE06": {"s": 0.02, "p": 0.281}, "isotropic_a_MHz": {"HSE06": 71.7, "DD-PBE0": 48.5, "r²SCAN": 103, "PBEsol": 30.7, "PBEsol on the mesh": 39.2}, "core's_part_of_a_in_HSE06_MHz": -59.0, "axial_b_MHz": {"HSE06": 49.1, "DD-PBE0": 39.8, "r²SCAN": 45.9, "PBEsol": 26.7, "PBEsol on the mesh": 33.1}, "principal_values_in_HSE06_MHz": [170, 22.6, 22.6], "axis_of_b_in_HSE06": "0.58 0.58 -0.58"}, {"nucleus": "²⁹Si", "count": 3, "place_Å": "3.24 0.55 -3.24", "from_the_nearest_atom_with_the_most_spin_Å": 3.4, "neighbours": "4 Si at 2.35 to 2.38 Å", "spin_on_each_atom": {"HSE06": 0.048, "DD-PBE0": 0.045, "r²SCAN": 0.047, "PBEsol": 0.038, "PBEsol on the mesh": 0.044}, "spin_in_its_sphere_in_HSE06": {"s": 0.004, "p": 0.02, "d": 0.001}, "isotropic_a_MHz": {"HSE06": -32.7, "DD-PBE0": -27.3, "r²SCAN": -34.6, "PBEsol": -22.9, "PBEsol on the mesh": -29.2}, "axial_b_MHz": {"HSE06": -7.03, "DD-PBE0": -6.56, "r²SCAN": -6.77, "PBEsol": -5.22, "PBEsol on the mesh": -6.04}, "principal_values_in_HSE06_MHz": [-46.7, -26.0, -25.3], "axis_of_b_in_HSE06": "0.59 0.54 -0.59"}, {"nucleus": "²⁹Si", "count": 3, "place_Å": "-0.56 1.75 -1.75", "from_the_nearest_atom_with_the_most_spin_Å": 1.91, "neighbours": "1 C at 1.91 Å and 3 Si at 2.38 to 2.41 Å", "spin_on_each_atom": {"HSE06": 0.002, "DD-PBE0": 0.009, "r²SCAN": -0.001, "PBEsol": 0.013, "PBEsol on the mesh": 0.014}, "spin_in_its_sphere_in_HSE06": {"s": -0.004, "p": -0.012, "d": 0.01}, "isotropic_a_MHz": {"HSE06": 34.1, "DD-PBE0": 23.7, "r²SCAN": 29.6, "PBEsol": 12.7, "PBEsol on the mesh": 17.5}, "axial_b_MHz": {"HSE06": 0.81, "DD-PBE0": 0.39, "r²SCAN": 0.87, "PBEsol": -0.47, "PBEsol on the mesh": -0.34}, "principal_values_in_HSE06_MHz": [35.8, 33.7, 33.0], "axis_of_b_in_HSE06": "0.81 0.42 -0.42"}, {"nucleus": "²⁹Si", "count": 3, "place_Å": "4.59 4.59 0.84", "from_the_nearest_atom_with_the_most_spin_Å": 5.55, "neighbours": "4 Si at 2.35 to 2.36 Å", "spin_on_each_atom": {"HSE06": 0.013, "DD-PBE0": 0.013, "r²SCAN": 0.013, "PBEsol": 0.012, "PBEsol on the mesh": 0.013}, "spin_in_its_sphere_in_HSE06": {"s": 0.001, "p": 0.005}, "isotropic_a_MHz": {"HSE06": -6.43, "DD-PBE0": -5.86, "r²SCAN": -7.06, "PBEsol": -6.41, "PBEsol on the mesh": -8.91}, "axial_b_MHz": {"HSE06": -1.91, "DD-PBE0": -1.86, "r²SCAN": -1.86, "PBEsol": -1.64, "PBEsol on the mesh": -1.65}, "principal_values_in_HSE06_MHz": [-10.3, -4.72, -4.32], "axis_of_b_in_HSE06": "0.66 0.66 0.38"}, {"nucleus": "²⁹Si", "count": 6, "place_Å": "0.52 -2.09 -3.15", "from_the_nearest_atom_with_the_most_spin_Å": 3.75, "neighbours": "4 Si at 2.35 to 2.41 Å", "spin_on_each_atom": {"HSE06": 0.011, "DD-PBE0": 0.011, "r²SCAN": 0.011, "PBEsol": 0.01, "PBEsol on the mesh": 0.01}, "spin_in_its_sphere_in_HSE06": {"s": 0.001, "p": 0.004}, "isotropic_a_MHz": {"HSE06": -7.11, "DD-PBE0": -6.19, "r²SCAN": -7.76, "PBEsol": -5.2, "PBEsol on the mesh": -5.55}, "axial_b_MHz": {"HSE06": -1.49, "DD-PBE0": -1.48, "r²SCAN": -1.52, "PBEsol": -1.34, "PBEsol on the mesh": -1.29}, "principal_values_in_HSE06_MHz": [-10.1, -5.84, -5.4], "axis_of_b_in_HSE06": "0.66 0.56 0.51"}, {"nucleus": "²⁹Si", "count": 3, "caution": "Some of these results are doubtful; see the notes after them.", "place_Å": "-2.21 -2.21 -0.39", "from_the_nearest_atom_with_the_most_spin_Å": 4.34, "neighbours": "3 Si at 2.34 to 2.37 Å", "spin_on_each_atom": {"HSE06": 0.009, "DD-PBE0": 0.011, "r²SCAN": 0.011, "PBEsol": 0.014, "PBEsol on the mesh": 0.02}, "spin_in_its_sphere_in_HSE06": {"p": 0.003}, "isotropic_a_MHz": {"HSE06": -4.08, "DD-PBE0": -4.69, "r²SCAN": -6.92, "PBEsol": -6.11, "PBEsol on the mesh": -14.8}, "axial_b_MHz": {"HSE06": -1.24, "DD-PBE0": -1.45, "r²SCAN": -1.46, "PBEsol": -1.58, "PBEsol on the mesh": -1.94}, "principal_values_in_HSE06_MHz": [-6.56, -3.03, -2.64], "axis_of_b_in_HSE06": "0.70 0.70 0.15", "notes_on_the_results": {"caution": ["Between the one k-point and the mesh, PBEsol differs by over a third in this shell's largest hyperfine coupling, so every method is rough there."]}}, {"nucleus": "²⁹Si", "count": 3, "place_Å": "1.90 4.62 -1.90", "from_the_nearest_atom_with_the_most_spin_Å": 4.06, "neighbours": "4 Si at 2.35 to 2.36 Å", "spin_on_each_atom": {"HSE06": 0.0, "DD-PBE0": 0.002, "r²SCAN": 0.0, "PBEsol": 0.004, "PBEsol on the mesh": 0.003}, "spin_in_its_sphere_in_HSE06": {"d": 0.001}, "isotropic_a_MHz": {"HSE06": 4.47, "DD-PBE0": 3.6, "r²SCAN": 4.21, "PBEsol": 2.37, "PBEsol on the mesh": 2.71}, "axial_b_MHz": {"HSE06": -0.44, "DD-PBE0": -0.66, "r²SCAN": -0.59, "PBEsol": -0.87, "PBEsol on the mesh": -0.54}, "principal_values_in_HSE06_MHz": [5.13, 4.69, 3.58], "axis_of_b_in_HSE06": "0.48 0.74 -0.48"}, {"nucleus": "²⁹Si", "count": 3, "place_Å": "5.98 3.25 -3.25", "from_the_nearest_atom_with_the_most_spin_Å": 6.16, "neighbours": "4 Si at 2.35 to 2.36 Å", "spin_on_each_atom": {"HSE06": 0.006, "DD-PBE0": 0.008, "r²SCAN": 0.007, "PBEsol": 0.009, "PBEsol on the mesh": 0.009}, "spin_in_its_sphere_in_HSE06": {"p": 0.003}, "isotropic_a_MHz": {"HSE06": -2.65, "DD-PBE0": -2.25, "r²SCAN": -3.5, "PBEsol": -1.95, "PBEsol on the mesh": -4.38}, "axial_b_MHz": {"HSE06": -1.1, "DD-PBE0": -1.4, "r²SCAN": -1.27, "PBEsol": -1.47, "PBEsol on the mesh": -1.35}, "principal_values_in_HSE06_MHz": [-4.85, -1.56, -1.55], "axis_of_b_in_HSE06": "0.61 0.56 -0.56"}], "agreement_between_methods": {"about": "Each is against HSE06. The overlap is 1 − Σ|s − s′|/Σ(|s| + |s′|) over all atoms, and is 1 where their spins are the same. The counts and the mean are over the shells above that have a principal value of 5 MHz or more in HSE06, and the mean is of the changes' sizes, in the principal value whose axis lies nearest to that of HSE06's largest.", "DD-PBE0": {"overlap_of_the_atoms'_spins": 0.88, "shells_with_the_same_sign_of_a": "7 of 7", "same_strongest_shell": true, "mean_change_in_the_largest_principal_value_percent": 16}, "r²SCAN": {"overlap_of_the_atoms'_spins": 0.93, "shells_with_the_same_sign_of_a": "7 of 7", "same_strongest_shell": true, "mean_change_in_the_largest_principal_value_percent": 13}, "PBEsol": {"overlap_of_the_atoms'_spins": 0.71, "shells_with_the_same_sign_of_a": "7 of 7", "same_strongest_shell": true, "mean_change_in_the_largest_principal_value_percent": 36}}, "host_crystal": {"space_group": "Fd-3m", "primitive_cell_Å": ["0.0000 2.7221 -2.7221", "-2.7221 -2.7221 0.0000", "0.0000 2.7221 2.7221"], "supercell_matrix": [[-3, -6, -3], [-3, 0, 3], [-3, 0, -3]], "nearest_image_Å": 16.3}, "run_times": ["a rough start in PBEsol or PBEsol+U, an HSE06 relaxation, and the couplings in HSE06 and then in the three other methods, and in PBEsol on a mesh, in VASP (215 atoms): 7,682 s on 32 vCPUs (AMD EPYC)."]}